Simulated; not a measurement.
{"material": "amorphous Zr₇₆Si₂₄ oxynitride with 32% N", "family": "amorphous high-κ oxides", "design": {"base": "Zr", "second": "Si", "second_percent": 24, "third": null, "third_percent": 0, "fourth": null, "fourth_percent": 0, "nitrogen": 32}, "nominal_atomic_percent": {"N": 20.25, "O": 43.04, "Si": 8.81, "Zr": 27.9}, "method": "One cell of this glass, which learned potentials quenched from the melt and DFT then relaxed. One cell's values scatter about the glass's. Springs kept the hot anions from pairing. So fast a quench leaves more disorder than a real glass has, and the composition may really crystallise or unmix. VASP then calculated the cells in r²SCAN+rVV10 at one k-point, without spin. A cell counts as relaxed if no force is over 0.15 eV/Å. A learned potential proposes how the ions follow a strain or a field, and directions in which it slides are pinned. That can leave one cell's modulus a fifth too high. The moduli are Voigt's averages, an upper bound. Neighbours are counted within 1.32 times the cation's usual distance to its three nearest anions, and their means are over the cations. The mean bond length averages each kind of bond's median. The formation energy is from the elements' crystals and molecules, whose runs had their own cutoff and k-meshes, with no correction. The electrons' responses are plain r²SCAN's. The spectrum is of independent electrons on a finer mesh, with the empty bands raised by HSE06's shift. Tauc's line is fitted where α is 30,000 to 200,000 per cm, and no gap is given where it ends well below the cells' lowest transitions. The index is at 633 nm, from ε∞ in a finite field, with that spectrum's dispersion.", "check_against_measurements": {"summary": "Against measurements on dense films and bulk glasses of oxides and oxynitrides, this method's mean error, and its root-mean-square error in a change, were: density 1% low and 5% (45 cases); Young's modulus 18% low and 21% (29 cases); index 1% high and 3% (34 cases); dielectric constant κ 3% low and 37% (76 cases); Tauc gap 13% low and 23% (31 cases, and 1 with no value). Over amorphous materials of all sorts, they were 1% high and 2% for 50 bond lengths, and 1% high and 13% for 53 coordination numbers. No formation energy or thermal conductivity was compared.", "properties": {"density": {"bar": "met", "least_change_taken_as_resolved": "12%"}, "Young's modulus": {"bar": "missed, with an error in a change of 21% (23% among films), against a bar of 11% and 64% for predicting no change", "least_change_taken_as_resolved": "26%"}, "refractive index": {"bar": "missed, with an error in a change of 4.1% among films, against a bar of 3.5% and 19% for predicting no change", "least_change_taken_as_resolved": "7%"}, "dielectric constant κ": {"bar": "missed, with an error in a change of 37% (45% among films), against a bar of 15% and 90% for predicting no change", "least_change_taken_as_resolved": "57%"}, "Tauc gap": {"bar": "missed, with an error in a change of 23%, against a bar of 9% and 39% for predicting no change", "least_change_taken_as_resolved": "26%"}, "mean bond length": {"bar": "missed, with an error in a change of 2.7% among films, against a bar of 2% and 22% for predicting no change", "least_change_taken_as_resolved": "4%"}, "mean coordination number": {"bar": "missed, with an error in a change of 13% (15% among films), against a bar of 10% and 69% for predicting no change", "least_change_taken_as_resolved": "17%"}}}, "known_limit": "In the comparison with measurements, five of nine films with much La or Zr had a calculated κ of 1.6 to 1.8 times the measured one, though two of LaLuO₃ had a third too little. So a rise in κ that comes from adding either may not be real.", "atoms_in_the_cell": {"N": 20, "O": 42, "Si": 8, "Zr": 28}, "density_g_per_cm3": 4.916, "youngs_modulus_gpa": 131.987, "mean_coordination": 5.556, "mean_bond_length_angstrom": 2.065, "formation_energy_ev_per_atom": -2.812, "bulk_modulus_gpa": 118.185, "shear_modulus_gpa": 50.228, "failures": [], "structure_from_the_learned_potential": {"cubic_cell_side_angstrom": 10.815, "positions_angstrom": {"N": [[7.527, 9.684, 2.661], [7.233, 10.375, 5.325], [6.646, 9.827, 10.093], [9.266, 10.782, 10.433], [6.196, 3.155, 7.855], [2.241, 6.038, 7.783], [1.473, 0.553, 0.416], [2.75, 5.694, 10.395], [3.773, 3.457, 3.188], [2.734, 6.069, 2.571], [4.102, 0.234, 0.843], [8.866, 8.065, 10.714], [5.048, 0.449, 3.599], [10.653, 0.176, 6.845], [2.989, 8.554, 6.255], [10.083, 2.265, 0.974], [6.804, 1.118, 1.036], [8.215, 5.228, 0.284], [1.072, 8.756, 0.229], [0.267, 6.19, 0.97]], "O": [[1.56, 4.844, 5.412], [0.421, 7.326, 3.341], [10.74, 1.715, 9.183], [8.29, 2.545, 9.786], [2.551, 2.375, 6.112], [0.175, 2.335, 5.077], [6.271, 2.958, 3.553], [5.386, 8.583, 4.133], [4.7, 1.22, 8.997], [5.096, 5.541, 1.052], [8.545, 4.271, 2.76], [10.458, 10.127, 2.422], [0.486, 4.493, 2.964], [1.822, 10.547, 4.933], [4.774, 6.59, 6.645], [0.935, 8.713, 8.427], [1.836, 3.08, 0.716], [4.428, 2.914, 0.396], [2.113, 0.672, 8.562], [9.068, 1.394, 3.615], [8.005, 2.682, 5.699], [1.25, 1.652, 2.904], [10.021, 9.339, 5.04], [5.666, 5.564, 3.598], [10.805, 7.314, 6.285], [10.385, 3.533, 7.355], [3.768, 7.85, 8.829], [8.591, 8.948, 8.304], [8.089, 5.137, 7.72], [6.235, 7.626, 1.58], [3.075, 8.952, 3.158], [9.584, 5.268, 5.252], [8.797, 6.933, 2.634], [4.627, 5.094, 8.892], [2.747, 3.332, 8.649], [7.713, 7.831, 4.932], [5.033, 3.873, 5.683], [6.507, 6.708, 9.065], [4.724, 0.771, 6.218], [7.815, 0.872, 7.9], [10.482, 6.045, 8.905], [4.045, 8.31, 0.846]], "Si": [[1.06, 6.044, 2.523], [0.909, 1.863, 1.324], [8.293, 9.415, 9.876], [9.568, 1.663, 10.27], [6.975, 9.117, 4.204], [2.996, 4.948, 8.881], [3.455, 7.299, 7.291], [5.13, 4.065, 4.055]], "Zr": [[4.316, 2.386, 7.329], [8.673, 10.24, 6.782], [2.544, 9.736, 1.356], [8.219, 3.045, 7.709], [1.981, 3.291, 4.358], [0.003, 0.323, 4.237], [0.996, 9.099, 6.421], [3.111, 1.574, 10.295], [6.042, 5.276, 7.455], [0.612, 10.374, 9.557], [8.591, 0.413, 1.926], [0.857, 1.89, 7.268], [4.834, 6.891, 10.229], [3.346, 4.493, 1.245], [5.093, 1.813, 2.079], [10.159, 8.174, 1.476], [0.334, 5.414, 6.884], [6.582, 1.118, 9.703], [1.219, 7.032, 9.833], [8.512, 6.398, 9.491], [9.551, 7.218, 4.6], [9.845, 4.445, 1.213], [5.885, 9.757, 1.186], [9.316, 3.413, 4.425], [3.801, 9.953, 4.859], [6.279, 1.309, 5.017], [7.185, 5.866, 1.97], [4.37, 7.267, 2.738]]}}, "structure_relaxed_by_dft": {"cubic_cell_side_angstrom": 10.801, "positions_angstrom": {"N": [[7.523, 9.673, 2.65], [7.276, 10.457, 5.287], [6.616, 9.834, 10.097], [9.256, 10.772, 10.385], [6.21, 3.08, 7.791], [2.24, 6.03, 7.768], [1.443, 0.543, 0.384], [2.768, 5.677, 10.379], [3.776, 3.453, 3.192], [2.736, 6.054, 2.587], [4.073, 0.231, 0.888], [8.808, 8.059, 10.74], [5.088, 0.469, 3.622], [10.654, 0.073, 7.065], [3.0, 8.547, 6.24], [10.066, 2.263, 0.968], [6.795, 1.125, 1.023], [8.196, 5.24, 0.244], [1.039, 8.737, 0.21], [0.275, 6.176, 0.992]], "O": [[1.547, 4.835, 5.384], [0.406, 7.304, 3.357], [10.756, 1.776, 9.18], [8.286, 2.551, 9.758], [2.563, 2.376, 6.102], [0.186, 2.26, 5.094], [6.281, 2.987, 3.564], [5.395, 8.615, 4.164], [4.692, 1.223, 8.999], [5.122, 5.493, 1.011], [8.535, 4.281, 2.712], [10.488, 10.087, 2.384], [0.466, 4.459, 2.974], [1.819, 10.575, 4.981], [4.771, 6.569, 6.615], [0.975, 8.663, 8.409], [1.842, 3.079, 0.707], [4.433, 2.897, 0.4], [2.14, 0.667, 8.547], [9.114, 1.411, 3.544], [8.051, 2.661, 5.661], [1.267, 1.636, 2.874], [10.039, 9.376, 5.039], [5.647, 5.586, 3.592], [10.755, 7.303, 6.295], [10.378, 3.52, 7.314], [3.768, 7.83, 8.812], [8.515, 8.848, 8.318], [8.064, 5.099, 7.7], [6.167, 7.632, 1.612], [3.069, 8.984, 3.178], [9.552, 5.26, 5.227], [8.735, 6.953, 2.665], [4.618, 5.034, 8.846], [2.702, 3.315, 8.638], [7.73, 7.93, 5.033], [5.019, 3.891, 5.69], [6.473, 6.686, 9.044], [4.703, 0.752, 6.226], [7.833, 0.825, 7.893], [10.467, 6.02, 8.905], [3.993, 8.298, 0.846]], "Si": [[1.059, 6.016, 2.552], [0.905, 1.858, 1.295], [8.255, 9.403, 9.879], [9.567, 1.667, 10.244], [6.978, 9.165, 4.216], [2.986, 4.929, 8.862], [3.458, 7.281, 7.268], [5.122, 4.088, 4.057]], "Zr": [[4.282, 2.367, 7.341], [8.657, 10.152, 6.787], [2.492, 9.721, 1.371], [8.25, 3.023, 7.675], [1.988, 3.263, 4.35], [0.026, 0.302, 4.157], [0.998, 9.071, 6.415], [3.1, 1.566, 10.296], [6.021, 5.232, 7.413], [0.602, 10.37, 9.475], [8.564, 0.415, 1.889], [0.859, 1.861, 7.256], [4.815, 6.881, 10.225], [3.359, 4.494, 1.235], [5.102, 1.827, 2.1], [10.142, 8.157, 1.464], [0.336, 5.398, 6.866], [6.579, 1.155, 9.675], [1.227, 7.02, 9.815], [8.478, 6.437, 9.432], [9.519, 7.213, 4.607], [9.819, 4.446, 1.153], [5.856, 9.755, 1.192], [9.348, 3.413, 4.366], [3.813, 9.997, 4.901], [6.289, 1.381, 5.073], [7.163, 5.867, 1.942], [4.338, 7.305, 2.786]]}}, "run_times": ["melt and quench on the learned potential PET-MAD-S 1.6 (with VASP's single points, to correct its pressure), 6 runs (98 to 101 atoms): 4,894 to 10,970 s each on 4 vCPUs (AMD EPYC).", "r²SCAN+rVV10 relaxation in VASP, 6 runs (98 to 101 atoms): 255 to 464 s each on 16 vCPUs (AMD EPYC, Intel Xeon).", "r²SCAN response to a field in VASP, 4 runs (98 to 101 atoms): 833 to 2,419 s each on 16 vCPUs (AMD EPYC, Intel Xeon).", "r²SCAN+rVV10 force constants in VASP, 4 runs (98 to 101 atoms): 393 to 605 s each on 16 vCPUs (AMD EPYC, Intel Xeon).", "r²SCAN+rVV10 elastic constants in VASP, 6 runs (98 to 101 atoms): 574 to 1,103 s each on 16 vCPUs (AMD EPYC, Intel Xeon).", "HSE06 levels in VASP, 4 runs (98 to 101 atoms): 138 to 296 s each on 16 vCPUs (AMD EPYC, Intel Xeon).", "r²SCAN optical spectrum in VASP, 4 runs (98 to 101 atoms): 510 to 887 s each on 16 vCPUs (AMD EPYC, Intel Xeon)."]}